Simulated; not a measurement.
{"formula": "Eu(OH)3", "space_group": "P6_3/m", "property": "band gap and magnetic moments under pressure", "method": {"name": "r²SCAN, from cells of slightly less and more volume with the shape and atoms relaxed, at 0 K", "program": "dft", "known_error": "In our tests of r²SCAN on nine mostly stiff crystals without moments, the gap's dE/d ln V was on average 1.0 eV from the measured one and its dE/dP 7 meV per GPa, though a soft crystal's error per GPa can be many times that, and those tests say nothing of a magnet's slopes."}, "notes": ["The remaining notes are on the crystal's structure and ground state.", "r²SCAN puts Eu's filled 4f levels too high, which narrows the gap of a compound of divalent Eu or closes it, and its volume can be 5% too small. It also binds trivalent Eu too weakly, by about 0.6 eV for each Eu atom beyond its usual error, in our test against measurement.", "Beside the open 4f shell of trivalent Ce, Eu or Yb, the gap in r²SCAN usually opens at the 4f levels, and was 4 to 8 times too narrow in our tests on five oxides.", "r²SCAN can choose the wrong magnetic order, or give one to a crystal that really has none."], "caution": "Some of these results are doubtful; see the notes after them.", "structure": {"cell": {"a": 6.36, "c": 3.643}, "sites": [["Eu", "2c", "1/3", "2/3", 0.25], ["O", "6h", 0.3935, 0.0833, 0.25], ["H", "6h", 0.2762, 0.137, 0.25]], "relaxed_in": "r²SCAN", "starting_structure": "a calculated one from the Alexandria database"}, "values": {"gap_slope_with_pressure_meV_per_GPa": 10.3, "gap_slope_with_log_volume_eV": -0.74, "least_direct_gap_slope_with_log_volume_eV": -0.9, "log_moment_slope_with_log_volume": 0.07, "hydrostatic_bulk_modulus_GPa": 72.0}, "ground_state": {"method": "r²SCAN", "program": "dft", "energy_above_hull_meV_per_atom": 0, "band_gap_eV": 0.44, "magnetic_order": "ferromagnetic", "kind_of_order_is_decided_in_this_method": false}, "notes_on_the_results": {"notes": ["With 2% less and more volume (steps of 0.02 in ln V), and the shape and atoms relaxed, in the same magnetic order, the pressure changes by +1.51 and −1.37 GPa, which is a bulk modulus of 72.0 GPa. Each 1% of volume changes a by 0.42% and c by 0.16%.", "The r²SCAN gap changes by +14 meV when squeezed and by −15 meV when stretched, so dE/d ln V is −0.74 eV and dE/dP is 10.3 meV per GPa.", "The least direct gap changes by +18 meV when squeezed and by −18 meV when stretched, so its dE/d ln V is −0.90 eV and its dE/dP is 12.5 meV per GPa.", "The integral of the spin density's size, which is 0.89 μB per atom, changes by −0.14% when squeezed and by +0.15% when stretched, so d ln m/d ln V is 0.07. The net moment doesn't change.", "A slope of under 1 eV in the volume is within the method's error, so even its sign is unsure.", "The remaining notes are on the crystal's structure and ground state.", "Learned potentials relaxed some other structures of this formula and put them higher, and DFT didn't calculate them, so one may still be lower.", "Its Eu has a moment of about 6 μB, which marks it as trivalent, or nearly so. The real trivalent ion has no moment in its ground state, since its orbital moment, which is left out here, cancels its spin. r²SCAN also puts its one empty majority-spin 4f level at or just above the Fermi level, which closes any real gap or makes it far too narrow.", "The magnetic order is undecided, since the lowest states are too close to rank with confidence.", "A distortion to a lower symmetry strains the crystal by up to 0.5% and shifts atoms by up to 0.04 Å, which is averaged out in the structure that is given."]}, "run_times": {"this_property": ["r²SCAN relaxation in a fixed cell, 7 runs (14 atoms, 288 k-points, spin-polarised): from 13 s (1 step) to 71 s (6 steps) on 16 vCPUs, summing to 3.5 min.", "r²SCAN single point with band energies, 3 runs (14 atoms, 288 k-points, spin-polarised): from 17 s (bands at 71 k-points) to 23 s (bands at 72 k-points) on 16 vCPUs (Intel Xeon), summing to 62 s.", "Together these used 72 vCPU-minutes."]}}